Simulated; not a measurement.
{"step": "SiHI2* → SiHI* + I*", "face": "ZrSi₂(021)", "about": "Part of a network of reactions for the thermal atomic layer deposition of ZrSi2 on itself. The slab was cut from the crystal at rev-vdW-DF2's lattice (a = 3.698, b = 14.789, c = 3.674 Å), and is 8.9 Å thick, with its lowest 56% of atoms held and Si outermost. In rev-vdW-DF2 it had the lowest surface energy, by only 2.8%, of 36 endings of 9 low-index faces that aren't polar, each in its smallest cell, at chemical potentials midway between those of the film's equilibria with its two neighbouring solids. In rev-vdW-DF2's tests of this slab with Cl, CO and an adatom, a finer k-mesh than the energies' moved an energy of adsorption by up to 0.02 eV (1.3%), a wider cell (where the site was the same) by 0.03 eV (2.3%), and more held layers by 0.10 eV (7.1%), where the percentages are of those energies' mean size. By rev-vdW-DF2's static energies this ending would take up more Si even at the film's Si-poor limit, so a lone fragment here binds to a face that would probably be partly covered.", "method": "Plane-wave PAW DFT in our DFT code. rev-vdW-DF2 made the structures and vibrations, from starts that learned potentials proposed, and r²SCAN+rVV10, optB88-vdW and RPBE are single points on those structures. optB88-vdW is close kin to rev-vdW-DF2, so their agreement shows little, and RPBE has no dispersion, so it binds large fragments too weakly. A star marks what is adsorbed. Each fragment is alone in its cell on a clean face, where a film that grows is crowded and rough. Energies are electronic, with no zero-point energy unless they say so. The slab is Zr18Si36, with its lowest 30 atoms held, in a cell of 0.92 nm² by 25 Å, with a dipole correction. Its k-mesh is 2×2 shifted for structures and 3×3 for energies, which are extrapolated from a Gaussian smearing of 0.2 eV. Each energy had a search for lower electronic states. rev-vdW-DF2's also tested for a magnet, and the other methods have spin only where it found one. Wavenumbers are with the slab held still, so by the reduced mass the stretch of a bond to one of its atoms is too low, by up to about half where that atom is much the lighter. Reactants and products are each at their lowest found, and apart, from runs that aren't among those timed here. Atoms count as bonded within 1.22 times the sum of their covalent radii plus 0.1 Å, and hollows of different stacking aren't told apart.", "search": "The learned potential PET-MAD began 18 scans and 40 guesses with the bonds half made, and refined the lowest, which it also tried at 24 other places. Another learned potential climbed from 32 copies of the lowest tops. DFT tried 3 of the lowest paths, and a lower one may exist. Moves between sites and conformers are taken to be faster than the step. One calculator jumped between all these structures, which is the likely cause of any warning on its trajectory's energy.", "known_errors": ["Against 15 barriers of small molecules on Ru, Rh, Ir and NiAl, derived from measurements (three are those of functionals that match molecular beams, one of them RPBE), the mean absolute error was 0.41 eV (46% of the mean size) in rev-vdW-DF2, 0.50 (55%) in r²SCAN+rVV10, 0.35 (39%) in optB88-vdW and 0.16 (18%) in RPBE. On average rev-vdW-DF2 put the 7 from the gas 0.56 eV (77%) too low, the 5 splittings on the surface 0.29 eV (31%) too low and the 3 recombinations 0.28 eV (22%) too high. In rev-vdW-DF2, 29 differences between them of over 0.2 eV (0.87 on average) were 58% off, and 86% had the right sign. So rev-vdW-DF2 missed our pass mark (0.2 eV and 25%, with differences under 50% off and 85% right in sign). RPBE met it. Trends between faces are barely tested. No measured case had a halogen, a precursor or a large ligand, or was on Mo or a silicide.", "A random 162 steps were searched again on PET-MAD alone, about three times as hard and from another seed. In rev-vdW-DF2 its top was over 0.1 eV lower (about 14% of a typical barrier) in 24, and that much higher in 11. Only 10 of the lower ones were converged saddles that lead to the products, and those were at most 0.5 eV lower.", "As a test of the program alone, VASP made r²SCAN+rVV10 single points on the same structures for 1099 steps of smaller fragments without spin. Its barriers differed from our DFT code's by a mean 0.004 eV (0.6% of their mean size), and by at most 0.03."], "outcome": "The top is a saddle that was converged on DFT's forces, with a negative curvature along its mode. DFT relaxations from its two sides gave the structures before and after it. Those could stop at 0.05 eV/Å, so either may be a shelf and no true minimum.", "top_above_the_reactants_eV": {"rev-vdW-DF2": 0.02, "r²SCAN+rVV10": 0.07, "optB88-vdW": 0.09, "RPBE": 0.16, "range": "0.14 eV, of values near zero (0.07 eV without RPBE)"}, "reaction_energy_eV": {"rev-vdW-DF2": -0.88, "r²SCAN+rVV10": -1.0, "optB88-vdW": -0.81, "RPBE": -0.81, "range": "0.19 eV, 22% of their mean size (0.19 eV without RPBE)", "signs": "agree"}, "rates": {"about": "By transition-state theory, at kT/h over the highest in free energy of the top and the two sides, with no tunnelling, diffusion or count of equivalent paths. Where two fragments meet, a constant is per site, and is to be multiplied by both coverages. The adsorbate's atoms vibrate harmonically on a rigid slab, with imaginary modes and those under 50 cm⁻¹ raised to that, which understates the entropy of what is loosely bound.", "°C": [200, 300, 400], "forward": {"rev-vdW-DF2_zero_point_change_to_the_top_eV": -0.03, "rev-vdW-DF2_prefactor_over_the_top_at_300_°C_per_s": "2.7e+12", "log10_rate_constant_per_s": {"rev-vdW-DF2": [12.5, 12.5, 12.5], "r²SCAN+rVV10": [12.0, 12.1, 12.2], "optB88-vdW": [11.7, 11.9, 12.0], "RPBE": [11.0, 11.3, 11.5], "range": [1.5, 1.2, 1.0], "range_without_RPBE": [0.8, 0.6, 0.5]}}, "backward": {"rev-vdW-DF2_zero_point_change_to_the_top_eV": -0.02, "rev-vdW-DF2_prefactor_over_the_top_at_300_°C_per_s": "2.2e+12", "log10_rate_constant_per_s": {"rev-vdW-DF2": [2.8, 4.5, 5.7], "r²SCAN+rVV10": [1.1, 3.1, 4.5], "optB88-vdW": [2.9, 4.5, 5.7], "RPBE": [2.1, 3.9, 5.2], "range": [1.8, 1.4, 1.2], "range_without_RPBE": [1.8, 1.4, 1.2]}}}, "in_rev-vdW-DF2": {"apart": {"SiHI2*": "Si to 1 Si and 1 Zr; H to 1 Zr", "I*": "I to 1 Si and 1 Zr", "SiHI*": "Si to 2 Si and 1 Zr"}, "along_the_path": {"before": {"eV_against_the_top_on_the_structures_mesh": -0.01, "parting_I1–Si2_Å": 2.69, "bonded": "I to 1 Si and 1 Zr; Si to 1 Si and 1 Zr; H to 1 Zr"}, "top": {"eV_against_the_top_on_the_structures_mesh": 0.0, "parting_I1–Si2_Å": 3.03, "bonded": "I to 1 Si and 1 Zr; Si to 1 Si and 1 Zr; H to 1 Zr"}, "after": {"eV_against_the_top_on_the_structures_mesh": -0.79, "parting_I1–Si2_Å": 3.57, "bonded": "I to 1 Si and 1 Zr (×2); Si to 1 Si and 1 Zr; H to 1 Zr"}}, "at_the_top": {"bonds_to_the_slab_Å": {"I1–Si(s)": [2.69], "I1–Zr(s)": [3.06], "Si2–Si(s)": [2.27], "Si2–Zr(s)": [2.98], "H3–Zr(s)": [2.2]}, "own_bonds_Å": {"I1–Si2": 3.03, "Si2–H3": 1.56, "Si2–I4": 2.47}, "bader_charge_e": -0.67, "bader_charges_e": {"I1": -0.35, "Si2": 0.76, "H3": -0.65, "I4": -0.43}, "work_function_eV": {"clean": 4.95, "with_it": 4.55}, "d_band_centre_of_the_bonded_atoms_when_clean_eV": 1.31, "largest_move_of_a_slab_atom_Å": 0.33, "wavenumbers_cm-1": "19i 22 32 58 67 98 139 244 398 423 937 1724", "structure_Å": "I1 0.00 0.00 1.60; Si2 1.88 2.36 1.34; H3 0.66 3.29 1.09; I4 2.77 3.22 3.47; Zr(s) -1.29 0.63 -1.09; Si(s) 1.04 -0.96 -0.68; Zr(s) 0.74 3.70 -1.07; Si(s) 3.10 2.14 -0.56"}}, "run_times": ["a search for a fragment's poses with the learned potential PET-MAD (58 atoms): 195 s on 16 vCPUs (Intel Xeon).", "a search for a step's saddles with the learned potential PET-MAD (58 atoms): 563 s on 16 vCPUs (AMD EPYC).", "rev-vdW-DF2 search for a saddle and its ends in our DFT code, with the learned potential PET-MAD choosing the steps, 3 runs (58 atoms): 204 to 1,009 s each on 16 vCPUs (AMD EPYC, Intel Xeon).", "rev-vdW-DF2 relaxation of a slab in our DFT code (54 atoms): 18 s on 16 vCPUs (AMD EPYC).", "rev-vdW-DF2 single point on a slab in our DFT code, with a search for lower electronic states, 3 runs (54 to 58 atoms): 11 to 164 s each on 16 vCPUs (AMD EPYC, Intel Xeon).", "r²SCAN+rVV10 single point on a slab in our DFT code, with a search for lower electronic states, 2 runs (54 to 58 atoms): 105 to 112 s each on 16 vCPUs (Intel Xeon).", "optB88-vdW single point on a slab in our DFT code, with a search for lower electronic states, 2 runs (54 to 58 atoms): 21 to 50 s each on 16 vCPUs (AMD EPYC, Intel Xeon).", "RPBE single point on a slab in our DFT code, with a search for lower electronic states, 2 runs (54 to 58 atoms): 16 to 22 s each on 16 vCPUs (AMD EPYC).", "searches for saddles and their ends with a learned potential, and not DFT (58 atoms): 13 s on one shared H100.", "rev-vdW-DF2 force constants of an adsorbate by finite differences in our DFT code (58 atoms): 242 s on 16 vCPUs (AMD EPYC)."]}